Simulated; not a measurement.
{"formula": "Sr2Pt4Al3", "space_group": "Cmce", "property": "electric field gradients and quadrupole couplings", "method": {"name": "r²SCAN", "program": "dft", "known_error": "These runs use's own PAW data, which differ from the ground state's."}, "notes": ["The gradients are for atoms at rest. Vzz is the tensor's principal value of largest size. A coupling is the size of eQVzz/h, for the isotope's tabulated quadrupole moment Q (Stone, IAEA, INDC(NDS)-0833, 2021). A site's number counts its element's sites in the structure's order.", "Spin–orbit coupling is left out, which can move the gradients at and beside Pt. In our tests it moved some heavy elements' by next to nothing, and Bi's in Bi₂Se₃ by over half."], "caution": "Some of these results are doubtful; see the notes after them.", "values": {"sites": {"Sr": {"Vzz_1e21_V_per_m2": 1.39, "asymmetry": 0.51, "isotope": "87Sr", "quadrupole_coupling_size_MHz": 10.3, "highest_NQR_line_MHz": 1.68}, "Pt1": {"Vzz_1e21_V_per_m2": 21.1, "asymmetry": 0.54, "Vzz_axis": "at 90° to its shortest bond (to Al)"}, "Pt2": {"Vzz_1e21_V_per_m2": 12.2, "asymmetry": 0.94, "Vzz_axis": "at 52° to its shortest bond (to Al)"}, "Al1": {"Vzz_1e21_V_per_m2": 3.33, "asymmetry": 0.67, "isotope": "27Al", "quadrupole_coupling_size_MHz": 11.8, "highest_NQR_line_MHz": 3.3}, "Al2": {"Vzz_1e21_V_per_m2": 1.18, "asymmetry": 0.55, "isotope": "27Al", "quadrupole_coupling_size_MHz": 4.18, "highest_NQR_line_MHz": 1.19}}}, "structure": {"cell": {"a": 5.777, "b": 15.777, "c": 7.511}, "sites": [["Sr", "8f", 0, 0.105, 0.407], ["Pt", "8e", 0.25, 0.4348, 0.25], ["Pt", "8f", 0, 0.187, 0.0218], ["Al", "4a", 0, 0, 0], ["Al", "8e", 0.25, 0.2729, 0.25]], "relaxed_in": "r²SCAN", "starting_structure": "a calculated one from the Alexandria database"}, "ground_state": {"method": "r²SCAN", "program": "dft", "energy_above_hull_meV_per_atom": 71, "magnetic_order": "none"}, "notes_on_the_results": {"notes": ["By Löwdin's projections in the DFT code, Pt1's d orbitals hold 9.08 electrons, and dxy + dx²−y² − (dxz + dyz)/2 − dz² is −0.07, with z along the axis of Vzz; Pt2's d orbitals hold 9.09 electrons, and dxy + dx²−y² − (dxz + dyz)/2 − dz² is −0.06, with z along the axis of Vzz. These counts move charge from anions to cations, so they compare only between sites with like neighbours, and to about 0.03 electron. A positive imbalance makes Vzz more positive, but uneven p orbitals, which aren't counted, often outweigh it.", "The gradient at Pt1 and Pt2 is what is left of large parts that cancel.", "At Sr, Al1 and Al2, a coarser mesh of k-points may change the gradient by up to a quarter, or by 0.04 × 10²¹ V/m² where it is small.", "We haven't compared a gradient at Pt1 and Pt2 with measurement, so the known error doesn't cover it.", "Where the asymmetry is near 1, Vzz's sign and axis say little."]}, "run_times": {"this_property": ["r²SCAN single point with electric field gradients (18 atoms, 576 k-points): 2.9 min on 4 vCPUs (Intel Xeon).", "r²SCAN single point with electric field gradients on a coarser k-mesh as a check (18 atoms, 320 k-points): 1.8 min on 4 vCPUs (Intel Xeon).", "r²SCAN single point (18 atoms, 320 k-points): 34 s on 16 vCPUs (Intel Xeon).", "Together these used 28 vCPU-minutes."]}}